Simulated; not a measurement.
{"series": "Loss of X from ZnClX as a radical, in the gas", "what_changes": "the ligand X", "about": "These values are gathered from the members' own records, and the series may have further members that aren't given here. A pair of members is compared in the methods that have both. The methods disagree on it if two put it in opposite orders, each by more than any stated margin, and it's otherwise too close to tell if one is within that margin. Signs are counted likewise. A percentage is null where the mean size is within the margin. Agreement between methods doesn't show that they're right.", "quantities": [{"quantity": "the reaction's enthalpy at 298 K, in kJ/mol", "methods_and_checks": ["Single points, in Gaussian bases, on PBE0-D3(BJ) structures, with shared vibrational and spin–orbit terms. CCSD(T) is in a triple-zeta basis, with MP2's correction to quadruple zeta. A member may never have been made. The check that follows covers only the members that are marked as within it. On 36 measured main-group bond enthalpies (nearly all to H, halogens or alkyls, and none of them to Ga or In), ωB97M-V is off by a mean of 10 kJ/mol (3.1%), and passes the marks that were set beforehand."], "members": [{"member": "ZnCpCl (X = Cp)", "note": "ωB97M-V's reaction energy is 35 kJ/mol below CCSD(T)'s 331 (both electronic), so the main value is unsure.", "ωB97M-V": 285.0, "PBE0-D3(BJ)": 273.1, "r²SCAN-D4": 266.8, "ωB97M(2)": 298.3, "CCSD(T)": 320.2}, {"member": "Zn(allyl)Cl (X = allyl, allyl)", "note": "The DFT code warned of allyl in CCSD(T) (reference not lowest), so that method's value is less sure.", "ωB97M-V": 241.7, "PBE0-D3(BJ)": 228.1, "r²SCAN-D4": 217.4, "ωB97M(2)": 248.2, "CCSD(T)": 258.9}, {"member": "ZnHCl (X = H)", "note": "It's within the check.", "ωB97M-V": 337.7, "PBE0-D3(BJ)": 319.5, "r²SCAN-D4": 329.0, "ωB97M(2)": 335.8, "CCSD(T)": 342.8}, {"member": "ZnMeCl (X = Me)", "note": "Bonds like this one missed the check: ωB97M-V puts the first bonds of ZnEt2, CdMe2 and HgMe2 15 to 26% over their measured values, and CCSD(T) is high too.", "ωB97M-V": 317.0, "PBE0-D3(BJ)": 304.1, "r²SCAN-D4": 295.5, "ωB97M(2)": 319.8, "CCSD(T)": 327.0}, {"member": "ZnEtCl (X = Et)", "note": "Bonds like this one missed the check: ωB97M-V puts the first bonds of ZnEt2, CdMe2 and HgMe2 15 to 26% over their measured values, and CCSD(T) is high too.", "ωB97M-V": 289.0, "PBE0-D3(BJ)": 275.4, "r²SCAN-D4": 267.0, "ωB97M(2)": 294.6, "CCSD(T)": 305.7}, {"member": "Zn(nPr)Cl (X = nPr, propyl)", "note": "Bonds like this one missed the check: ωB97M-V puts the first bonds of ZnEt2, CdMe2 and HgMe2 15 to 26% over their measured values, and CCSD(T) is high too.", "ωB97M-V": 294.1, "PBE0-D3(BJ)": 280.5, "r²SCAN-D4": 272.8, "ωB97M(2)": 300.2, "CCSD(T)": 312.4}, {"member": "Zn(iPr)Cl (X = iPr, isopropyl)", "note": "Bonds like this one missed the check: ωB97M-V puts the first bonds of ZnEt2, CdMe2 and HgMe2 15 to 26% over their measured values, and CCSD(T) is high too.", "ωB97M-V": 268.2, "PBE0-D3(BJ)": 253.3, "r²SCAN-D4": 245.7, "ωB97M(2)": 276.5, "CCSD(T)": 289.7}, {"member": "Zn(nBu)Cl (X = nBu, butyl)", "note": "Bonds like this one missed the check: ωB97M-V puts the first bonds of ZnEt2, CdMe2 and HgMe2 15 to 26% over their measured values, and CCSD(T) is high too.", "ωB97M-V": 294.6, "PBE0-D3(BJ)": 281.1, "r²SCAN-D4": 273.4, "ωB97M(2)": 300.9, "CCSD(T)": 313.4}, {"member": "Zn(iBu)Cl (X = iBu, isobutyl)", "note": "Bonds like this one missed the check: ωB97M-V puts the first bonds of ZnEt2, CdMe2 and HgMe2 15 to 26% over their measured values, and CCSD(T) is high too.", "ωB97M-V": 300.6, "PBE0-D3(BJ)": 286.8, "r²SCAN-D4": 279.7, "ωB97M(2)": 307.3, "CCSD(T)": 320.3}, {"member": "Zn(tBu)Cl (X = tBu, tert-butyl)", "note": "Bonds like this one missed the check: ωB97M-V puts the first bonds of ZnEt2, CdMe2 and HgMe2 15 to 26% over their measured values, and CCSD(T) is high too. ωB97M-V's reaction energy is 25 kJ/mol below CCSD(T)'s 290 (both electronic), so the main value is unsure.", "ωB97M-V": 256.3, "PBE0-D3(BJ)": 239.0, "r²SCAN-D4": 232.6, "ωB97M(2)": 266.8, "CCSD(T)": 281.7}, {"member": "Zn(CH2tBu)Cl (X = CH2tBu, neopentyl)", "note": "Bonds like this one missed the check: ωB97M-V puts the first bonds of ZnEt2, CdMe2 and HgMe2 15 to 26% over their measured values, and CCSD(T) is high too.", "ωB97M-V": 303.4, "PBE0-D3(BJ)": 288.9, "r²SCAN-D4": 282.0, "ωB97M(2)": 310.0, "CCSD(T)": 323.2}, {"member": "Zn(CH2SiMe3)Cl (X = CH2SiMe3, trimethylsilylmethyl)", "note": "Bonds like this one missed the check: ωB97M-V puts the first bonds of ZnEt2, CdMe2 and HgMe2 15 to 26% over their measured values, and CCSD(T) is high too.", "ωB97M-V": 317.4, "PBE0-D3(BJ)": 305.4, "r²SCAN-D4": 297.4, "ωB97M(2)": 323.6, "CCSD(T)": 334.8}, {"member": "Zn(CH2Ph)Cl (X = CH2Ph, benzyl)", "note": "Bonds like this one missed the check: ωB97M-V puts the first bonds of ZnEt2, CdMe2 and HgMe2 15 to 26% over their measured values, and CCSD(T) is high too.", "ωB97M-V": 255.5, "PBE0-D3(BJ)": 242.6, "r²SCAN-D4": 233.0, "ωB97M(2)": 262.8, "CCSD(T)": 274.1}, {"member": "Zn(CF3)Cl (X = CF3, trifluoromethyl)", "note": "Bonds like this one missed the check: ωB97M-V puts the first bonds of ZnEt2, CdMe2 and HgMe2 15 to 26% over their measured values, and CCSD(T) is high too.", "ωB97M-V": 302.9, "PBE0-D3(BJ)": 278.1, "r²SCAN-D4": 276.7, "ωB97M(2)": 300.6, "CCSD(T)": 308.9}, {"member": "Zn(vinyl)Cl (X = vinyl, vinyl)", "ωB97M-V": 341.5, "PBE0-D3(BJ)": 327.0, "r²SCAN-D4": 319.1, "ωB97M(2)": 346.5, "CCSD(T)": 354.3}, {"member": "Zn(SiH3)Cl (X = SiH3, silyl)", "note": "It's within the check.", "ωB97M-V": 304.6, "PBE0-D3(BJ)": 289.7, "r²SCAN-D4": 285.7, "ωB97M(2)": 302.5, "CCSD(T)": 305.9}, {"member": "Zn(SiMe3)Cl (X = SiMe3, trimethylsilyl)", "note": "It's within the check.", "ωB97M-V": 307.6, "PBE0-D3(BJ)": 289.3, "r²SCAN-D4": 286.3, "ωB97M(2)": 306.6, "CCSD(T)": 313.7}, {"member": "Zn(SiCl3)Cl (X = SiCl3, trichlorosilyl)", "note": "It's within the check.", "ωB97M-V": 300.5, "PBE0-D3(BJ)": 283.7, "r²SCAN-D4": 277.0, "ωB97M(2)": 300.7, "CCSD(T)": 305.9}, {"member": "Zn(GeH3)Cl (X = GeH3, germyl)", "note": "It's within the check.", "ωB97M-V": 287.3, "PBE0-D3(BJ)": 282.2, "r²SCAN-D4": 279.2, "ωB97M(2)": 294.5, "CCSD(T)": 300.1}, {"member": "ZnFCl (X = F)", "note": "It's within the check.", "ωB97M-V": 502.6, "PBE0-D3(BJ)": 486.0, "r²SCAN-D4": 498.4, "ωB97M(2)": 502.1, "CCSD(T)": 511.4}, {"member": "ZnCl2 (X = Cl)", "note": "It's within the check.", "ωB97M-V": 430.9, "PBE0-D3(BJ)": 422.0, "r²SCAN-D4": 426.3, "ωB97M(2)": 428.0, "CCSD(T)": 431.9}, {"member": "ZnClBr (X = Br)", "note": "It's within the check.", "ωB97M-V": 369.2, "PBE0-D3(BJ)": 370.1, "r²SCAN-D4": 374.2, "ωB97M(2)": 378.6, "CCSD(T)": 383.5}, {"member": "ZnClI (X = I)", "note": "It's within the check.", "ωB97M-V": 306.3, "PBE0-D3(BJ)": 310.3, "r²SCAN-D4": 309.9, "ωB97M(2)": 318.5, "CCSD(T)": 321.6}, {"member": "ZnCl(NCO) (X = NCO, isocyanato)", "ωB97M-V": 416.0, "PBE0-D3(BJ)": 408.7, "r²SCAN-D4": 403.6, "ωB97M(2)": 423.4, "CCSD(T)": 431.5}, {"member": "ZnCl(NH2) (X = NH2, amido)", "ωB97M-V": 344.9, "PBE0-D3(BJ)": 330.6, "r²SCAN-D4": 327.6, "ωB97M(2)": 349.9, "CCSD(T)": 354.9}, {"member": "ZnCl(NHMe) (X = NHMe, methylamido)", "ωB97M-V": 303.6, "PBE0-D3(BJ)": 288.6, "r²SCAN-D4": 283.8, "ωB97M(2)": 311.6, "CCSD(T)": 320.7}, {"member": "ZnCl(NHEt) (X = NHEt, ethylamido)", "ωB97M-V": 309.4, "PBE0-D3(BJ)": 294.4, "r²SCAN-D4": 290.9, "ωB97M(2)": 318.2, "CCSD(T)": 329.5}, {"member": "ZnCl(NHiPr) (X = NHiPr, isopropylamido)", "ωB97M-V": 316.0, "PBE0-D3(BJ)": 301.4, "r²SCAN-D4": 298.4, "ωB97M(2)": 325.3, "CCSD(T)": 337.4}, {"member": "ZnCl(NHtBu) (X = NHtBu, tert-butylamido)", "ωB97M-V": 317.6, "PBE0-D3(BJ)": 302.3, "r²SCAN-D4": 299.2, "ωB97M(2)": 327.1, "CCSD(T)": 339.7}, {"member": "ZnCl(NMe2) (X = NMe2, dimethylamido)", "ωB97M-V": 275.1, "PBE0-D3(BJ)": 260.2, "r²SCAN-D4": 254.6, "ωB97M(2)": 285.7, "CCSD(T)": 297.4}, {"member": "ZnCl(NEtMe) (X = NEtMe, ethylmethylamido)", "ωB97M-V": 281.4, "PBE0-D3(BJ)": 266.8, "r²SCAN-D4": 262.6, "ωB97M(2)": 292.5, "CCSD(T)": 306.4}, {"member": "ZnCl(NEt2) (X = NEt2, diethylamido)", "note": "ωB97M-V's reaction energy is 27 kJ/mol below CCSD(T)'s 324 (both electronic), so the main value is unsure.", "ωB97M-V": 287.6, "PBE0-D3(BJ)": 273.3, "r²SCAN-D4": 270.3, "ωB97M(2)": 299.2, "CCSD(T)": 314.7}, {"member": "ZnCl(NiPr2) (X = NiPr2, diisopropylamido)", "note": "ωB97M-V's reaction energy is 29 kJ/mol below CCSD(T)'s 329 (both electronic), so the main value is unsure.", "ωB97M-V": 292.9, "PBE0-D3(BJ)": 278.2, "r²SCAN-D4": 274.5, "ωB97M(2)": 304.5, "CCSD(T)": 321.9}, {"member": "ZnCl(NC4H8) (X = NC4H8, pyrrolidino)", "note": "ωB97M-V's reaction energy is 25 kJ/mol below CCSD(T)'s 305 (both electronic), so the main value is unsure.", "ωB97M-V": 270.4, "PBE0-D3(BJ)": 254.9, "r²SCAN-D4": 249.0, "ωB97M(2)": 282.5, "CCSD(T)": 295.5}, {"member": "ZnCl(NSi2H6) (X = NSi2H6, disilylamido)", "ωB97M-V": 375.5, "PBE0-D3(BJ)": 360.7, "r²SCAN-D4": 353.9, "ωB97M(2)": 387.4, "CCSD(T)": 399.8}, {"member": "ZnCl(hmds) (X = hmds, bis(trimethylsilyl)amido)", "note": "ωB97M-V's reaction energy is 29 kJ/mol below CCSD(T)'s 418 (both electronic), so the main value is unsure.", "ωB97M-V": 382.3, "PBE0-D3(BJ)": 367.2, "r²SCAN-D4": 362.5, "ωB97M(2)": 394.4, "CCSD(T)": 411.5}, {"member": "ZnCl(OH) (X = OH, hydroxo)", "ωB97M-V": 404.0, "PBE0-D3(BJ)": 388.9, "r²SCAN-D4": 394.2, "ωB97M(2)": 409.9, "CCSD(T)": 416.7}, {"member": "ZnCl(OMe) (X = OMe, methoxo)", "ωB97M-V": 333.3, "PBE0-D3(BJ)": 316.1, "r²SCAN-D4": 317.7, "ωB97M(2)": 343.6, "CCSD(T)": 357.1}, {"member": "ZnCl(OEt) (X = OEt, ethoxo)", "note": "ωB97M-V's reaction energy is 27 kJ/mol below CCSD(T)'s 377 (both electronic), so the main value is unsure.", "ωB97M-V": 338.0, "PBE0-D3(BJ)": 321.0, "r²SCAN-D4": 323.5, "ωB97M(2)": 349.3, "CCSD(T)": 365.0}, {"member": "ZnCl(OiPr) (X = OiPr, isopropoxo)", "note": "ωB97M-V's reaction energy is 27 kJ/mol below CCSD(T)'s 384 (both electronic), so the main value is unsure.", "ωB97M-V": 349.2, "PBE0-D3(BJ)": 332.5, "r²SCAN-D4": 335.0, "ωB97M(2)": 360.0, "CCSD(T)": 375.8}, {"member": "ZnCl(OtBu) (X = OtBu, tert-butoxo)", "note": "ωB97M-V's reaction energy is 29 kJ/mol below CCSD(T)'s 387 (both electronic), so the main value is unsure.", "ωB97M-V": 350.7, "PBE0-D3(BJ)": 333.5, "r²SCAN-D4": 336.2, "ωB97M(2)": 362.3, "CCSD(T)": 379.5}, {"member": "ZnCl(OCH2CF3) (X = OCH2CF3, 2,2,2-trifluoroethoxo)", "note": "ωB97M-V's reaction energy is 25 kJ/mol below CCSD(T)'s 397 (both electronic), so the main value is unsure.", "ωB97M-V": 360.4, "PBE0-D3(BJ)": 340.7, "r²SCAN-D4": 343.9, "ωB97M(2)": 369.6, "CCSD(T)": 385.7}, {"member": "ZnCl(OPh) (X = OPh, phenoxo)", "ωB97M-V": 282.6, "PBE0-D3(BJ)": 269.9, "r²SCAN-D4": 268.6, "ωB97M(2)": 291.3, "CCSD(T)": 301.9}, {"member": "ZnCl(OSiH3) (X = OSiH3, siloxo)", "ωB97M-V": 422.3, "PBE0-D3(BJ)": 404.8, "r²SCAN-D4": 404.9, "ωB97M(2)": 432.5, "CCSD(T)": 446.9}, {"member": "ZnCl(OSiMe3) (X = OSiMe3, trimethylsiloxo)", "note": "ωB97M-V's reaction energy is 28 kJ/mol below CCSD(T)'s 456 (both electronic), so the main value is unsure.", "ωB97M-V": 420.6, "PBE0-D3(BJ)": 402.9, "r²SCAN-D4": 402.9, "ωB97M(2)": 431.8, "CCSD(T)": 448.6}, {"member": "ZnCl(SH) (X = SH, sulfanyl)", "ωB97M-V": 349.7, "PBE0-D3(BJ)": 342.0, "r²SCAN-D4": 342.4, "ωB97M(2)": 350.3, "CCSD(T)": 354.3}, {"member": "ZnCl(SMe) (X = SMe, methanethiolato)", "ωB97M-V": 317.5, "PBE0-D3(BJ)": 309.2, "r²SCAN-D4": 309.4, "ωB97M(2)": 320.2, "CCSD(T)": 327.0}, {"member": "ZnCl(StBu) (X = StBu, tert-butanethiolato)", "ωB97M-V": 330.2, "PBE0-D3(BJ)": 321.5, "r²SCAN-D4": 322.5, "ωB97M(2)": 334.2, "CCSD(T)": 343.6}, {"member": "ZnCl(O2CH) (X = O2CH, formato)", "note": "CCSD(T) is unsure for O2CH, whose T1 diagnostic is 0.050. The DFT code warned of O2CH in CCSD(T) (other roots, reference not lowest), so that method's value is less sure.", "ωB97M-V": 431.9, "PBE0-D3(BJ)": 401.7, "r²SCAN-D4": 387.8, "ωB97M(2)": 433.9, "CCSD(T)": 453.8}, {"member": "ZnCl(OAc) (X = OAc, acetato)", "note": "The DFT code warned of OAc in CCSD(T) (other roots, reference not lowest), so that method's value is less sure.", "ωB97M-V": 431.0, "PBE0-D3(BJ)": 401.7, "r²SCAN-D4": 390.4, "ωB97M(2)": 431.0, "CCSD(T)": 449.7}, {"member": "ZnCl(acac) (X = acac, acetylacetonato)", "ωB97M-V": 401.9, "PBE0-D3(BJ)": 391.9, "r²SCAN-D4": 395.6, "ωB97M(2)": 410.0, "CCSD(T)": 420.8}, {"member": "ZnCl(hfac) (X = hfac, hexafluoroacetylacetonato)", "ωB97M-V": 412.3, "PBE0-D3(BJ)": 404.2, "r²SCAN-D4": 407.7, "ωB97M(2)": 420.0, "CCSD(T)": 432.5}, {"member": "ZnCl(Me-amd) (X = Me-amd, N,N'-dimethylacetamidinato)", "note": "ωB97M-V's reaction energy is 29 kJ/mol below CCSD(T)'s 397 (both electronic), so the main value is unsure. The DFT code warned of Me-amd in CCSD(T) (reference not lowest), so that method's value is less sure.", "ωB97M-V": 358.1, "PBE0-D3(BJ)": 344.3, "r²SCAN-D4": 339.3, "ωB97M(2)": 370.4, "CCSD(T)": 386.7}, {"member": "ZnCl(iPr-amd) (X = iPr-amd, N,N'-diisopropylacetamidinato)", "note": "ωB97M-V's reaction energy is 30 kJ/mol below CCSD(T)'s 407 (both electronic), so the main value is unsure.", "ωB97M-V": 367.7, "PBE0-D3(BJ)": 354.5, "r²SCAN-D4": 348.9, "ωB97M(2)": 379.7, "CCSD(T)": 397.8}, {"member": "ZnCl(dmae) (X = dmae, 2-dimethylaminoethoxo)", "note": "ωB97M-V's reaction energy is 42 kJ/mol below CCSD(T)'s 464 (both electronic), so the main value is unsure.", "ωB97M-V": 410.9, "PBE0-D3(BJ)": 382.8, "r²SCAN-D4": 374.0, "ωB97M(2)": 425.0, "CCSD(T)": 452.4}, {"member": "ZnCl(dmp) (X = dmp, 3-dimethylaminopropyl)", "note": "ωB97M-V's reaction energy is 30 kJ/mol below CCSD(T)'s 392 (both electronic), so the main value is unsure.", "ωB97M-V": 350.2, "PBE0-D3(BJ)": 334.1, "r²SCAN-D4": 328.9, "ωB97M(2)": 361.0, "CCSD(T)": 379.8}], "agreement": {"margin": 4.0, "all methods": {"on_each_member's_sign": {"agree": 56, "disagree": 0}, "on_each_pair's_order": {"agree": 1347, "disagree": 75, "too_close_to_tell": 118}}, "PBE0-D3(BJ) against ωB97M-V": {"on_each_member's_sign": {"agree": 56, "disagree": 0}, "on_each_pair's_order": {"agree": 1429, "disagree": 11, "too_close_to_tell": 100}, "mean_difference": -14.4, "mean_absolute_difference_as_percent_of_the_mean_size": 4.3, "mean_absolute_difference_in_changes_between_members_as_percent_of_their_mean_size": 9.3}, "r²SCAN-D4 against ωB97M-V": {"on_each_member's_sign": {"agree": 56, "disagree": 0}, "on_each_pair's_order": {"agree": 1421, "disagree": 23, "too_close_to_tell": 96}, "mean_difference": -17.5, "mean_absolute_difference_as_percent_of_the_mean_size": 5.3, "mean_absolute_difference_in_changes_between_members_as_percent_of_their_mean_size": 14.7}, "ωB97M(2) against ωB97M-V": {"on_each_member's_sign": {"agree": 56, "disagree": 0}, "on_each_pair's_order": {"agree": 1425, "disagree": 2, "too_close_to_tell": 113}, "mean_difference": 7.18, "mean_absolute_difference_as_percent_of_the_mean_size": 2.3, "mean_absolute_difference_in_changes_between_members_as_percent_of_their_mean_size": 8.3}, "CCSD(T) against ωB97M-V": {"on_each_member's_sign": {"agree": 56, "disagree": 0}, "on_each_pair's_order": {"agree": 1389, "disagree": 29, "too_close_to_tell": 122}, "mean_difference": 19.1, "mean_absolute_difference_as_percent_of_the_mean_size": 5.7, "mean_absolute_difference_in_changes_between_members_as_percent_of_their_mean_size": 15.7}}}, {"quantity": "the length of the bond that breaks, in Å", "methods_and_checks": ["Relaxed in PBE0-D3(BJ), in the DFT code. On 33 measured gas-phase bond lengths, PBE0-D3(BJ) is off by a mean of 0.009 Å (0.5%), and passes the marks that were set beforehand."], "members": [{"member": "ZnHCl (X = H)", "PBE0-D3(BJ)": 1.502}, {"member": "ZnMeCl (X = Me)", "PBE0-D3(BJ)": 1.91}, {"member": "ZnEtCl (X = Et)", "PBE0-D3(BJ)": 1.925}, {"member": "Zn(nPr)Cl (X = nPr, propyl)", "PBE0-D3(BJ)": 1.927}, {"member": "Zn(iPr)Cl (X = iPr, isopropyl)", "PBE0-D3(BJ)": 1.938}, {"member": "Zn(nBu)Cl (X = nBu, butyl)", "PBE0-D3(BJ)": 1.927}, {"member": "Zn(iBu)Cl (X = iBu, isobutyl)", "PBE0-D3(BJ)": 1.929}, {"member": "Zn(tBu)Cl (X = tBu, tert-butyl)", "PBE0-D3(BJ)": 1.951}, {"member": "Zn(CH2tBu)Cl (X = CH2tBu, neopentyl)", "PBE0-D3(BJ)": 1.926}, {"member": "Zn(CH2SiMe3)Cl (X = CH2SiMe3, trimethylsilylmethyl)", "PBE0-D3(BJ)": 1.908}, {"member": "Zn(CH2Ph)Cl (X = CH2Ph, benzyl)", "PBE0-D3(BJ)": 1.93}, {"member": "Zn(CF3)Cl (X = CF3, trifluoromethyl)", "PBE0-D3(BJ)": 1.965}, {"member": "Zn(vinyl)Cl (X = vinyl, vinyl)", "PBE0-D3(BJ)": 1.896}, {"member": "Zn(SiH3)Cl (X = SiH3, silyl)", "PBE0-D3(BJ)": 2.327}, {"member": "Zn(SiMe3)Cl (X = SiMe3, trimethylsilyl)", "PBE0-D3(BJ)": 2.35}, {"member": "Zn(SiCl3)Cl (X = SiCl3, trichlorosilyl)", "PBE0-D3(BJ)": 2.323}, {"member": "Zn(GeH3)Cl (X = GeH3, germyl)", "PBE0-D3(BJ)": 2.352}, {"member": "ZnFCl (X = F)", "PBE0-D3(BJ)": 1.726}, {"member": "ZnCl2 (X = Cl)", "PBE0-D3(BJ)": 2.066}, {"member": "ZnClBr (X = Br)", "PBE0-D3(BJ)": 2.198}, {"member": "ZnClI (X = I)", "PBE0-D3(BJ)": 2.384}, {"member": "ZnCl(NCO) (X = NCO, isocyanato)", "PBE0-D3(BJ)": 1.777}, {"member": "ZnCl(NH2) (X = NH2, amido)", "PBE0-D3(BJ)": 1.801}, {"member": "ZnCl(NHMe) (X = NHMe, methylamido)", "PBE0-D3(BJ)": 1.794}, {"member": "ZnCl(NHEt) (X = NHEt, ethylamido)", "PBE0-D3(BJ)": 1.794}, {"member": "ZnCl(NHiPr) (X = NHiPr, isopropylamido)", "PBE0-D3(BJ)": 1.8}, {"member": "ZnCl(NHtBu) (X = NHtBu, tert-butylamido)", "PBE0-D3(BJ)": 1.796}, {"member": "ZnCl(NMe2) (X = NMe2, dimethylamido)", "PBE0-D3(BJ)": 1.789}, {"member": "ZnCl(NEtMe) (X = NEtMe, ethylmethylamido)", "PBE0-D3(BJ)": 1.793}, {"member": "ZnCl(NEt2) (X = NEt2, diethylamido)", "PBE0-D3(BJ)": 1.798}, {"member": "ZnCl(NiPr2) (X = NiPr2, diisopropylamido)", "PBE0-D3(BJ)": 1.802}, {"member": "ZnCl(NC4H8) (X = NC4H8, pyrrolidino)", "PBE0-D3(BJ)": 1.791}, {"member": "ZnCl(NSi2H6) (X = NSi2H6, disilylamido)", "PBE0-D3(BJ)": 1.81}, {"member": "ZnCl(hmds) (X = hmds, bis(trimethylsilyl)amido)", "PBE0-D3(BJ)": 1.807}, {"member": "ZnCl(OH) (X = OH, hydroxo)", "PBE0-D3(BJ)": 1.756}, {"member": "ZnCl(OMe) (X = OMe, methoxo)", "PBE0-D3(BJ)": 1.752}, {"member": "ZnCl(OEt) (X = OEt, ethoxo)", "PBE0-D3(BJ)": 1.756}, {"member": "ZnCl(OiPr) (X = OiPr, isopropoxo)", "PBE0-D3(BJ)": 1.759}, {"member": "ZnCl(OtBu) (X = OtBu, tert-butoxo)", "PBE0-D3(BJ)": 1.757}, {"member": "ZnCl(OCH2CF3) (X = OCH2CF3, 2,2,2-trifluoroethoxo)", "PBE0-D3(BJ)": 1.774}, {"member": "ZnCl(OPh) (X = OPh, phenoxo)", "PBE0-D3(BJ)": 1.768}, {"member": "ZnCl(OSiH3) (X = OSiH3, siloxo)", "PBE0-D3(BJ)": 1.743}, {"member": "ZnCl(OSiMe3) (X = OSiMe3, trimethylsiloxo)", "PBE0-D3(BJ)": 1.74}, {"member": "ZnCl(SH) (X = SH, sulfanyl)", "PBE0-D3(BJ)": 2.135}, {"member": "ZnCl(SMe) (X = SMe, methanethiolato)", "PBE0-D3(BJ)": 2.133}, {"member": "ZnCl(StBu) (X = StBu, tert-butanethiolato)", "PBE0-D3(BJ)": 2.132}]}]}